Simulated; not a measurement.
{"formula": "TlBSe4", "space_group": "C2/c", "property": "refractive index and optical absorption", "method": {"name": "r²SCAN+rVV10 by independent particles, moved to HSE06's gap, without excitons, local fields, phonons or spin–orbit coupling", "program": "dft", "known_error": "In our tests on 54 crystals with direct gaps over 1.2 eV, it missed the refractive index measured below the gap by 3% on average, while Abbe numbers were about a quarter too high, and absorption near the edge was often only half the measured."}, "notes": ["Local fields would lower the index and the absorption most for light polarised perpendicular to its layers. In our tests on four layered semiconductors, that index less the one within the layers was 0.2 to 0.6 too high, so a large birefringence may be half the real one, and a small one many times too small or of the wrong sign. If p, d or f levels of Tl form a band edge, spin–orbit coupling mixes them, which can brighten a weak or forbidden transition, though not one that parity forbids.", "The onsets share the error of HSE06's gap. In our tests on 150 semiconductors to which it gave 1 to 4 eV, HSE06 missed the measured gap by 0.3 eV on average, and was up to about 1 eV too narrow in ionic ones.", "Coordinates of k are in the reciprocal axes of the conventional cell.", "The remaining notes are on the crystal's structure and ground state.", "The gap in r²SCAN+rVV10 is typically 20 to 30% too narrow, by our tests."], "caution": "Some of these results are doubtful; see the notes after them.", "values": {"refractive_index_at_long_wavelengths": 2.67, "electronic_permittivity": 7.13, "refractive_index_at_589_nm": 3.03, "refractive_index_at_589_nm_by_polarisation": {"along a": 2.8, "along b": 3.0, "perpendicular to the ab plane": 3.28}, "birefringence_at_long_wavelengths": 0.419, "birefringence_at_589_nm": 0.478, "abbe_number": null, "onset_of_direct_absorption_at_1_per_μm_eV": 2.23, "onset_above_band_gap_eV": 0.36, "onset_of_direct_absorption_at_10_per_μm_eV": 2.62, "direct_absorption_at_589_nm_per_μm": 0, "efficiency_of_an_ideal_solar_cell_0.5_μm_thick_by_direct_absorption_percent": 14.6}, "structure": {"cell": {"a": 7.07, "b": 13.871, "c": 7.341, "beta": 119.54}, "sites": [["Tl", "4e", 0, 0.1534, 0.25], ["B", "4e", 0, 0.5428, 0.25], ["Se", "8f", 0.1219, 0.361, 0.9942], ["Se", "8f", 0.2392, 0.0354, 0.7107]], "relaxed_in": "r²SCAN+rVV10", "starting_structure": "a calculated one from the Alexandria database"}, "ground_state": {"method": "r²SCAN+rVV10", "program": "dft", "energy_above_hull_meV_per_atom": 18, "magnetic_order": "none"}, "notes_on_the_results": {"notes": ["Every transition is moved up by 0.57 eV, which makes the least direct gap 2.20 eV, as in HSE06. The band gap in HSE06 is 1.87 eV, and without phonons nothing is absorbed between the two.", "The transition across r²SCAN+rVV10's least direct gap, at a point near k = (0.54, 0.39, −0.39), is forbidden or nearly so: its Kane energy 2|p|²/m is under 0.01 eV. The first transition at that point whose mean Kane energy is 1 eV or more lies 1.75 eV higher.", "The polarisations' onsets lie close together: their spread, from where one reaches 1 per μm to where all do, is 0.07 eV.", "Up to 9 eV, the mean ε₂, smoothed by 0.1 eV, has peaks of 4.8 at 3.1 eV and 11 at 5.0 eV.", "The mean index rises by 0.3311 from 656 to 486 nm, for an Abbe number of 6.2, which doesn't count, since the crystal absorbs at or near those wavelengths.", "Sunlight (AM1.5G) offers 17.6 mA/cm² above the band gap of 1.87 eV, of which a film 500 nm thick on a mirror, with no reflection at its front, absorbs 10.1 by direct transitions. With only the radiative loss of a perfect absorber with that gap, a film's efficiency would be 14.6%. With so indirect a gap a real film also absorbs with a phonon's help, as silicon does, and could be far more efficient.", "Spin–orbit coupling, which is left out, narrows the least direct gap by 0.07 eV, and may move the onsets by as much."]}, "run_times": {"this_property": ["HSE06 single point with band energies (12 atoms, 60 k-points, bands at 9 k-points): 39 s on 16 vCPUs (Intel Xeon).", "r²SCAN+rVV10 single point with independent-particle optics (12 atoms, 60 k-points, 137 bands, k·p interpolation between the k-points): 81 s on 4 vCPUs (Intel Xeon).", "r²SCAN+rVV10 single point with independent-particle optics (12 atoms, 60 k-points, 1 k-point for the optics, 22 empty bands): 40 s on 4 vCPUs (Intel Xeon).", "Together these used 18 vCPU-minutes."]}}